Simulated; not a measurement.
{"formula": "LaY2Ni", "space_group": "Pnma", "property": "magnetic ground state among collinear orders", "method": {"name": "r²SCAN", "program": "dft", "known_error": "On metals with no moment on V to Ni or in an f shell in our tests, it told rightly whether a magnet has a net moment or is an antiferromagnet in 4 of 7, gave moments to 7 of 18 that have no magnetic order, and made weak magnets' moments several times too large. Its competing phases and elements may have used any of our builds. Put on one zero, their energies agreed within 0.13 meV per atom in nine of ten, but about one magnetic run in fifty ended in another state."}, "notes": ["The moments are spins alone, and a site's is that within a sphere whose radius is about 0.4 of its atom's shortest bond.", "The polarisation is averaged over about 0.1 eV."], "caution": "Some of these results are doubtful; see the notes after them.", "values": {"magnetic_order": "ferromagnetic", "kind_of_order_is_decided_in_this_method": true, "net_moment_μB_per_formula_unit": 0.96, "magnetisation_T": 0.099, "site_moments_μB": {"La": 0.07, "Y": 0.09, "Ni": 0.06}, "spin_polarisation_at_fermi_level_percent": 44, "list_of_orders": [{"order": "parallel spins", "energy_meV_per_magnetic_atom": 0}, {"order": "no moments", "energy_meV_per_magnetic_atom": 15.4}]}, "structure": {"cell": {"a": 6.968, "b": 10.008, "c": 6.451}, "sites": [["La", "4c", 0.0486, 0.25, 0.1401], ["Y", "8d", 0.1636, 0.0691, 0.6789], ["Ni", "4c", 0.3784, 0.25, 0.9403]], "relaxed_in": "r²SCAN", "starting_structure": "a calculated one from the Alexandria database"}, "ground_state": {"method": "r²SCAN", "program": "dft", "energy_above_hull_meV_per_atom": 7}, "notes_on_the_results": {"notes": ["By their coarse meshes of k-points, the list's energies can be several meV off.", "DFT often gives a metal weak moments that the real one lacks, so this one's may not be real.", "This is the lowest state found from seven collinear starts. The list's distances and energies, per La or Y or Ni atom, are from rougher runs with fewer k-points, on the structure relaxed from parallel spins. With the two compared states relaxed and with the full k-points, the best other state lies 11.7 meV per La or Y or Ni atom higher."]}}